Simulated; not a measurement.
{"formula": "C12H18Cd3N12O2S4", "space_group": "P-1", "property": "orbital make-up of the electronic states", "method": {"name": "r²SCAN+rVV10, with Löwdin's projections of the states", "program": "our DFT code", "known_error": "In our tests on 61 crystals, our DFT code and VASP agreed within 0.05 eV on a centre and 1 point on a share nine times in ten, but another choice of orbitals often changes a share by 10 to 60% of itself, and typically moves a centre by 0.1 eV, or by 0.3 for an early metal's d and 0.7 for a metal's p."}, "notes": ["Our DFT code projects the states on free atoms' orbitals, made orthogonal by Löwdin's method, and our own script averages over energy, so counts and shares are approximate.", "A shell's centre is the mean energy of the middle 80% of its filled states, over all its element's atoms, and its marks are the means around their 10% and 90% points. Its count includes its share of the bonds, so a formally empty shell has one too.", "In our tests against measurement (in arXiv:1505.05245 and arXiv:2007.11150), r²SCAN put the d states of Zn and Cd 1.6 to 3.2 eV too high.", "Energies are from the valence-band top, and states are counted down to −12 eV, or −17 for Cd 4d. A shell may have gaps between its marks, so its centre is a mean and needn't be a level. Weight in a distant band can pull a mark far out, and the centre too.", "The shares of the highest filled and the lowest empty state are means over any states that are degenerate with them. Those within 0.3 eV can differ, since a flatter band nearby can outweigh that state.", "The rest of the states lies in shells that aren't named, such as most elements' outer s, or in no orbital, as between the atoms. At the lowest empty state it is so large that the named shells are a poor description. Most metals' empty p shells aren't projected on, so their neighbours' counts and shares take in part of that weight.", "The remaining notes are on the crystal's structure and ground state.", "The gap in r²SCAN+rVV10 is typically 20 to 30% too narrow, by our tests."], "caution": "Some of these results are doubtful; see the notes after them.", "structure": {"cell": {"a": 6.778, "b": 9.329, "c": 9.623, "alpha": 88.89, "beta": 109.6, "gamma": 94.99}, "sites": [["Cd", "1a", 0, 0, 0], ["Cd", "2i", 0.494, 0.1872, 0.987], ["C", "2i", 0.044, 0.7661, 0.5896], ["C", "2i", 0.0563, 0.1523, 0.674], ["C", "2i", 0.1141, 0.5657, 0.8706], ["C", "2i", 0.181, 0.3448, 0.1476], ["C", "2i", 0.212, 0.5819, 0.2797], ["C", "2i", 0.2582, 0.9246, 0.4698], ["O", "2i", 0.3477, 0.9936, 0.0724], ["N", "2i", 0.0227, 0.2526, 0.0699], ["N", "2i", 0.0371, 0.93, 0.2476], ["N", "2i", 0.0803, 0.8446, 0.4682], ["N", "2i", 0.0967, 0.4604, 0.1872], ["N", "2i", 0.1626, 0.6895, 0.9409], ["N", "2i", 0.2365, 0.9775, 0.3395], ["H", "2i", 0.1543, 0.812, 0.6921], ["H", "2i", 0.1162, 0.2238, 0.4133], ["H", "2i", 0.158, 0.6819, 0.2263], ["H", "2i", 0.0683, 0.6526, 0.5824], ["H", "2i", 0.2237, 0.4941, 0.8571], ["H", "2i", 0.1906, 0.5742, 0.3872], ["H", "2i", 0.3777, 0.5773, 0.2952], ["H", "2i", 0.377, 1.0008, 0.1782], ["H", "2i", 0.3968, 0.9394, 0.567], ["S", "2i", 0.2941, 0.2529, 0.7242], ["S", "2i", 0.4469, 0.3356, 0.1971]], "relaxed_in": "r²SCAN+rVV10", "starting_structure": "a measured one from the Crystallography Open Database"}, "values": {"filled_shells": {"Cd 4d": {"electrons_per_atom": 10.0, "centre_eV": -6.94, "lower_mark_eV": -7.5, "upper_mark_eV": -5.3}, "C 2p": {"electrons_per_atom": 2.6, "centre_eV": -5.98, "lower_mark_eV": -10.0, "upper_mark_eV": -2.4}, "O 2p": {"electrons_per_atom": 5.2, "centre_eV": -3.42, "lower_mark_eV": -7.1, "upper_mark_eV": -0.9}, "N 2p": {"electrons_per_atom": 3.3, "centre_eV": -5.01, "lower_mark_eV": -10.2, "upper_mark_eV": -1.5}, "H 1s": {"electrons_per_atom": 0.6, "centre_eV": -6.32, "lower_mark_eV": -9.6, "upper_mark_eV": -3.7}, "S 3p": {"electrons_per_atom": 4.5, "centre_eV": -1.88, "lower_mark_eV": -5.6, "upper_mark_eV": -0.2}}, "shares_within_0.3_eV_of_the_valence_band_top_percent": {"S 3p": 62, "N 2p": 24, "C 2p": 9, "O 2p": 2, "Cd 4d": 1, "H 1s": 1, "the rest": 2}, "shares_within_0.3_eV_of_the_conduction_band_bottom_percent": {"C 2p": 32, "N 2p": 27, "H 1s": 7, "S 3p": 4, "O 2p": 1, "the rest": 30}, "shares_of_the_highest_filled_state_percent": {"S 3p": 65, "N 2p": 22, "C 2p": 8, "O 2p": 2, "Cd 4d": 1, "H 1s": 1, "the rest": 1}, "shares_of_the_lowest_empty_state_percent": {"C 2p": 17, "N 2p": 16, "S 3p": 8, "H 1s": 8, "O 2p": 1, "the rest": 51}}, "ground_state": {"method": "r²SCAN+rVV10", "program": "our DFT code", "energy_above_hull_meV_per_atom": 223, "magnetic_order": "none"}, "notes_on_the_results": {"notes": ["What a shell has below the lowest energy that is counted, as in the 2s bands of N, O and F, is left out, so its count can be short. That limit may run through a band here, so the marks and centres of N 2p may depend on it.", "The remaining notes are on the crystal's structure and ground state.", "Its volume ends 5% smaller than in the measured structure from which it began. The calculation leaves out thermal and zero-point expansion."]}, "run_times": {"this_property": ["Our DFT code, r²SCAN+rVV10 single point with density of states (51 atoms, 36 k-points, 324-point k-mesh for the density of states): 2.2 min on 16 vCPUs (AMD EPYC)."]}}